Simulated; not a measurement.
{"formula": "La2Au4InGa3", "space_group": "P-4m2", "property": "relaxed structure and formation energy", "method": {"name": "r²SCAN", "program": "our DFT code", "known_error": "On alloys and other crystals with few anions or none in our tests, it missed measured formation enthalpies by 0.05 eV per atom and volumes by 1.5% on average. Its competing phases and elements may have used any of our builds. Put on one zero, their energies agreed within 0.13 meV per atom in nine of ten, but about one magnetic run in fifty ended in another state."}, "notes": ["A learned potential took the relaxation's first steps, and DFT finished it. No distortion of lower symmetry was looked for, except any that an order of spins or orbitals brings, so the crystal may be unstable against one.", "The values with spin–orbit coupling rest on a further run, with no atom moved. All the others leave it out. In our tests on six compounds, our DFT code and VASP differed by 0.01 eV per atom on average in the coupling's effect on the formation energy.", "The hull is built from a list of measured and predicted phases of these elements, in the same method. Most of those were relaxed by a learned potential and then loosely by DFT, which in a few left the potential's cell as it was.", "In our tests the cohesive energies of 22 transition metals missed by 0.4 eV per atom on average, and a compound carries its elements' errors in proportion.", "The states at the Fermi level are averaged over about 0.1 eV.", "A label such as Au1 counts that element's sites, in the structure's order.", "The formation energy is relative to double hcp La, fcc Au, tetragonal In and α-Ga.", "Our list of phases has no other structure of this formula, so none was compared."], "structure": {"cell": {"a": 4.475, "c": 10.811}, "sites": [["La", "2g", 0, 0.5, 0.2401], ["Au", "1a", 0, 0, 0], ["Au", "1b", 0.5, 0.5, 0], ["Au", "2g", 0, 0.5, 0.6427], ["In", "1c", 0.5, 0.5, 0.5], ["Ga", "1d", 0, 0, 0.5], ["Ga", "2g", 0, 0.5, 0.8749]], "relaxed_in": "r²SCAN", "before_relaxation": {"source": "a calculated one from the Alexandria database", "space_group": "P-4m2", "cell": {"a": 4.542, "c": 10.77}, "sites": [["La", "2g", 0, 0.5, 0.2389], ["Au", "1a", 0, 0, 0], ["Au", "1b", 0.5, 0.5, 0], ["Au", "2g", 0, 0.5, 0.6423], ["In", "1c", 0.5, 0.5, 0.5], ["Ga", "1d", 0, 0, 0.5], ["Ga", "2g", 0, 0.5, 0.8751]]}}, "values": {"formation_energy_eV_per_atom": -0.739, "energy_above_hull_meV_per_atom": 6, "cohesive_energy_eV_per_atom": 3.99, "band_gap_eV": 0.0, "states_at_fermi_level_per_eV_per_atom": 0.55, "unenhanced_sommerfeld_coefficient_mJ_per_K2_per_mol_of_atoms": 1.3, "density_g_per_cm3": 10.66, "volume_Å3_per_atom": 21.65, "magnetic_order": "none", "formation_energy_with_spin_orbit_eV_per_atom": -0.762, "band_gap_with_spin_orbit_eV": 0.0, "states_at_fermi_level_with_spin_orbit_per_eV_per_atom": 0.54, "dimensions_of_bonding": 3, "is_polar": false, "nearest_neighbours_Å": {"Au–Ga": 2.51, "Au–In": 2.72, "La–Ga": 3.4}, "neighbours": {"La": "6 Ga (4 at 3.40 and 2 at 3.59 Å), 8 Au (4 at 3.41 and 4 at 3.43 Å) and 2 In at 3.59 Å", "Au1 and Au2": "4 Ga at 2.61 Å, 4 Au at 3.16 Å and 4 La at 3.43 Å [distorted cuboctahedron]", "Au3": "3 Ga (1 at 2.51 and 2 at 2.72 Å), 2 In at 2.72 Å and 4 La at 3.41 Å", "In": "4 Au at 2.72 Å, 4 Ga at 3.16 Å and 4 La at 3.59 Å [distorted cuboctahedron]", "Ga1": "4 Au at 2.72 Å, 4 In at 3.16 Å and 4 La at 3.59 Å [distorted cuboctahedron]", "Ga2": "5 Au (1 at 2.51 and 4 at 2.61 Å) and 4 La at 3.40 Å"}, "lowest_mixture_of_other_formulas": [{"formula": "LaAu2Ga2", "space_group": "P4/nmm", "share_of_atoms": 0.75, "formation_energy_eV_per_atom": -0.76, "structure_is_from": "Alexandria"}, {"formula": "LaAu2In2", "space_group": "I4/mmm", "share_of_atoms": 0.25, "formation_energy_eV_per_atom": -0.7, "structure_is_from": "Alexandria"}], "energy_above_that_mixture_meV_per_atom": 6}, "notes_on_the_results": {"notes": ["No lower state came from starting with parallel or opposed spins."]}, "run_times": {"relaxation_and_ground_state": ["The learned potential PET-MAD, first guess at the structure, which DFT may not use (10 atoms): 13 s on 4 vCPUs (AMD EPYC).", "Our DFT code, r²SCAN single point, 9 runs: from 12 s (10 atoms, 144 k-points, light settings) to 58 s (20 atoms, 72 k-points, spin-polarised, light settings) on 4 vCPUs (AMD EPYC), summing to 4.6 min.", "Our DFT code, r²SCAN single point, 2 runs (20 atoms, 72 k-points, spin-polarised, light settings): 23 to 26 s each on 16 vCPUs (AMD EPYC).", "Our DFT code, r²SCAN relaxation (10 atoms, 196 k-points, 5 steps): 16 s on 16 vCPUs (AMD EPYC).", "Our DFT code, r²SCAN single point with band energies (10 atoms, 196 k-points, bands at 121 k-points): 17 s on 16 vCPUs (AMD EPYC).", "Our DFT code, r²SCAN single point with density of states (10 atoms, 147 k-points, 1,176-point k-mesh for the density of states): 16 s on 16 vCPUs (AMD EPYC).", "Our DFT code, r²SCAN+SOC single point with density of states (10 atoms, 147 k-points, 1,176-point k-mesh for the density of states): 49 s on 16 vCPUs (AMD EPYC).", "Together these used 59 vCPU-minutes."]}}